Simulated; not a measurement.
{"formula": "Zn2SnSe4", "space_group": "I-4", "property": "band gap under pressure", "method": {"name": "r²SCAN+rVV10, from cells of slightly less and more volume with the shape and atoms relaxed, at 0 K", "program": "dft", "known_error": "In our tests of r²SCAN on nine mostly stiff crystals without moments, the gap's dE/d ln V was on average 1.0 eV from the measured one and its dE/dP 7 meV per GPa, though a soft crystal's error per GPa can be many times that."}, "notes": ["The slopes leave out spin–orbit coupling, which can change them.", "The remaining notes are on the crystal's structure and ground state.", "The gap in r²SCAN+rVV10 is typically 20 to 30% too narrow, by our tests.", "With spin–orbit coupling a gap in r²SCAN+rVV10 is usually too narrow, so it needn't be nearer the real one than the gap without."], "values": {"gap_slope_with_pressure_meV_per_GPa": 30.2, "gap_slope_with_log_volume_eV": -1.3, "least_direct_gap_slope_with_log_volume_eV": -1.3, "hydrostatic_bulk_modulus_GPa": 43.1}, "structure": {"cell": {"a": 5.586, "c": 11.244}, "sites": [["Zn", "2a", 0, 0, 0], ["Zn", "2c", 0, 0.5, 0.25], ["Sn", "2b", 0, 0, 0.5], ["Se", "8g", 0.2277, 0.2586, 0.8634]], "relaxed_in": "r²SCAN+rVV10", "starting_structure": "a calculated one from the Alexandria database"}, "ground_state": {"method": "r²SCAN+rVV10", "program": "dft", "energy_above_hull_meV_per_atom": 27, "band_gap_eV": 1.25, "band_gap_with_spin_orbit_eV": 1.14, "magnetic_order": "none"}, "notes_on_the_results": {"notes": ["With 2% less and more volume (steps of 0.02 in ln V), and the shape and atoms relaxed, the pressure changes by +0.91 and −0.81 GPa, which is a bulk modulus of 43.1 GPa. Each 1% of volume changes a by 0.32% and c by 0.37%.", "The r²SCAN+rVV10 gap changes by +26 meV when squeezed and by −26 meV when stretched, so dE/d ln V is −1.30 eV and dE/dP is 30.2 meV per GPa.", "The gap stays direct, so the least direct gap has nearly the same slope."]}, "run_times": {"this_property": ["r²SCAN+rVV10 relaxation in a fixed cell, 5 runs (7 atoms, 245 k-points): from 4 s (1 step) to 17 s (3 steps) on 16 vCPUs, summing to 49 s.", "r²SCAN+rVV10 single point with band energies, 3 runs (7 atoms, 4×4×4 k-mesh): from 15 s (bands at 24 k-points) to 19 s (bands at 44 k-points) on 4 vCPUs (Intel Xeon), summing to 50 s.", "Together these used 16 vCPU-minutes."]}}